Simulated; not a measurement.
{"formula": "Sc6IrGa3", "space_group": "P2_1/m", "property": "magnetic ground state among collinear orders", "method": {"name": "r²SCAN", "program": "dft", "known_error": "On metals with no moment on V to Ni or in an f shell in our tests, it told rightly whether a magnet has a net moment or is an antiferromagnet in 4 of 7, gave moments to 7 of 18 that have no magnetic order, and made weak magnets' moments several times too large. Its competing phases and elements may have used any of our builds. Put on one zero, their energies agreed within 0.13 meV per atom in nine of ten, but about one magnetic run in fifty ended in another state."}, "notes": ["The moments are spins alone, and a site's is that within a sphere whose radius is about 0.4 of its atom's shortest bond.", "A label such as Sc1 counts that element's sites, in the structure's order.", "The values with spin–orbit coupling rest on a further run, with no atom moved and the spins started along c. All the others leave it out.", "r²SCAN can give a metal moments that are too large, or that the real one lacks, and can choose the wrong order."], "caution": "Some of these results are doubtful; see the notes after them.", "structure": {"cell": {"a": 8.308, "b": 4.738, "c": 10.279, "beta": 107.79}, "sites": [["Sc", "2e", 0.0399, 0.25, 0.4123], ["Sc", "2e", 0.2633, 0.25, -0.0005], ["Sc", "2e", 0.3685, 0.25, 0.3332], ["Sc", "2e", 0.3987, 0.25, 0.6321], ["Sc", "2e", 0.6539, 0.25, 0.1846], ["Sc", "2e", 0.833, 0.25, 0.8293], ["Ir", "2e", 0.5459, 0.25, 0.9036], ["Ga", "2e", 0.1088, 0.25, 0.7118], ["Ga", "2e", 0.7208, 0.25, 0.5268], ["Ga", "2e", 0.9802, 0.25, 0.1207]], "relaxed_in": "r²SCAN", "starting_structure": "a calculated one from the Alexandria database"}, "values": {"magnetic_order": "antiferromagnetic", "kind_of_order_is_decided_in_this_method": false, "net_moment_μB_per_formula_unit": 0.0, "site_moments_μB": {"Sc1": [0.24, -0.24], "Sc3": [0.47, -0.47], "Sc4": [0.18, -0.18], "Sc5": [0.07, -0.07], "Sc6": [0.12, -0.12], "Ga2": [0.06, -0.06]}, "with_spin_orbit": {"sizes_of_spin_moments_μB": {"Sc": {"from": 0.01, "to": 0.47}}}, "without_it_on_the_same_k_points": {"sizes_of_spin_moments_μB": {"Sc": {"from": 0.01, "to": 0.46}}}, "list_of_orders": [{"order": "the ground state's order (spins opposed in none of the Sc3–Sc3 pairs at 4.19 Å, none of the Sc4–Sc4 pairs at 6.77 Å and all of the Sc3–Sc4 pairs at 7.29 Å)", "energy_meV_per_magnetic_atom": -2.9}, {"order": "parallel spins", "energy_meV_per_magnetic_atom": 0}, {"order": "spins opposed in none of the Sc3–Sc3 pairs at 4.19 Å, all of the Sc4–Sc4 pairs at 6.77 Å and all of the Sc3–Sc4 pairs at 7.29 Å (0.2 to 0.4 μB on only 2/3 of the Sc)", "energy_meV_per_magnetic_atom": 3.2}]}, "ground_state": {"method": "r²SCAN", "program": "dft", "energy_above_hull_meV_per_atom": 76}, "notes_on_the_results": {"notes": ["By their coarse meshes of k-points, the list's energies can be several meV off.", "The magnetic order is undecided, since the lowest states are too close to rank with confidence. One of them has a net moment of 1.6 μB per formula unit, and the values are for another. Spins are parallel out to 7.67 Å, and opposed in all of the Sc1–Sc3 pairs at 7.74 Å and in none of the Sc3–Sc3 pairs at 7.90 Å. That leaves out the Sc atoms with smaller moments.", "This is the lowest state found from 45 collinear starts. The list's distances and energies, per magnetic atom, are from rougher runs with fewer k-points, on the structure relaxed from parallel spins. With the full k-points, and relaxed only where that promised a gain, this state lies 1.4 meV per magnetic atom below parallel spins. Relaxing this order promised next to no gain, so its structure is the one to which the parallel start relaxed. The list leaves out further states, from +6.6 up. The atoms that count as magnetic here are 1/3 of the Sc."]}}